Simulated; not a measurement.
{"formula": "BaSeO4", "space_group": "I4_1/a", "property": "lattice thermal conductivity", "of": {"temperature_K": 600}, "method": {"name": "the phonons' Boltzmann equation with three-phonon, four-phonon and isotope scattering, and wave-like tunnelling between branches, on forces from r²SCAN", "program": "The DFT code, phono3py 4.13 and FourPhonon 1.3, with our own scripts for the force constants", "known_error": "In our tests near 300 K, some in PBEsol, crystals that were too anharmonic for this method or had imaginary modes came out at 0.3 to 4 times the measured value."}, "notes": ["The crystal is taken as perfectly ordered, and any mixing of its elements on one kind of site, as in a solid solution, would usually lower the conductivity, and greatly if their masses differ widely.", "Wavevectors q are in the reciprocal axes of the conventional cell.", "The remaining notes are on the crystal's structure and ground state.", "The gap in r²SCAN is typically 20 to 30% too narrow, by our tests."], "caution": "Some of these results are doubtful; see the notes after them.", "values": {"conductivity_W_per_m_K": null}, "structure": {"origin_choice": 2, "cell": {"a": 5.418, "c": 12.989}, "sites": [["Ba", "4a", 0, 0.25, 0.125], ["Se", "4b", 0, 0.25, 0.625], ["O", "16f", 0.0879, 0.0135, 0.6956]], "relaxed_in": "r²SCAN", "starting_structure": "a calculated one from the Open Quantum Materials Database"}, "ground_state": {"method": "r²SCAN", "program": "dft", "energy_above_hull_meV_per_atom": 23, "magnetic_order": "none"}, "notes_on_the_results": {"notes": ["The conductivity isn't settled, since the calculation gives its phonons a mean width of 10.7% of their frequencies, which is too wide for the method, whose limit is 8%. That width may be the method's error, since the crystal has stiff bonds, with phonons up to 926 cm⁻¹, and where such bonds swing, as in a molecular ion, this method can overstate four-phonon scattering. Without four-phonon scattering, whose calculated rates are unsure once they are so high, the mean width would be 5.0%. The fitted force constants give no imaginary phonon.", "The solution itself came to 0.88 W/(m K), as a mean over directions. That and the figures below may be far off, and count as no values. In our tests, crystals that were too anharmonic mostly came out at 0.4 to 0.9 times their measured conductivities, but CuI at 4 times. The force constants were fitted to the forces in 118 randomly displaced supercells, with Born charges found by perturbation theory with r²SCAN.", "By direction, the solution came to 0.93 W/(m K) in the plane of a and b, and 0.77 along c.", "The heat capacity is 2.38 MJ/(m³ K). In displacements as large as classical thermal motion's, the cubic forces are 22% of the harmonic ones. The strongest bonds set that figure, which says little of a loosely held atom. Over all the modes, most of which carry little heat, the phonons' widths are on average 10.7% of their frequencies, and would be 5.0% without four-phonon scattering. Four-phonon collisions make 35% of the scattering of those that carry the heat.", "Half of the heat is carried by phonons below 43 cm⁻¹, and nine tenths below 142, in a spectrum that reaches 926 and whose widest gap runs from 435 to 839. Half is carried by free paths of over 3.3 nm, in modes that hold 0.90% of the heat capacity. Half is carried by phonons that are faster than 2.2 km/s, and half by those that live longer than 1.5 ps. These medians follow whichever modes still carry the heat, so more scattering can raise them.", "By frequency, in steps of 50 cm⁻¹ from zero, the shares of the heat are 59, 22, 10, 2, 0, 0 and 2%, with 5% above 350. By branch, counted from the lowest at each wavevector, the first 6 carry 27, 22, 19, 3, 4 and 2%, and the other 30 together 22%.", "These are the 8 modes with the largest shares of the heat on this mesh of 810 wavevectors, each with its number of equivalent wavevectors, its frequency, speed and lifetime, and their joint share: branch 3 at q = (1/9, 0, 0), ×4, 32 cm⁻¹, 4.8 km/s, 5.2 ps, 5.5%; branch 1 at q = (1/9, 0, 0), ×4, 14 cm⁻¹, 3.5 km/s, 9.6 ps, 5.4%; branch 3 at q = (1/9, 0, 1/5), ×8, 39 cm⁻¹, 4.5 km/s, 2.5 ps, 3.7%; branch 1 at q = (1/9, 1/9, 0), ×4, 21 cm⁻¹, 3.5 km/s, 7.0 ps, 3.3%; branch 3 at q = (0, 0, 1/5), ×2, 22 cm⁻¹, 4.3 km/s, 9.6 ps, 2.8%; branch 2 at q = (1/9, 0, 1/5), ×8, 21 cm⁻¹, 2.5 km/s, 5.3 ps, 2.5%; branch 2 at q = (1/9, 0, 0), ×4, 17 cm⁻¹, 2.5 km/s, 7.9 ps, 2.2%; branch 2 at q = (1/9, 1/9, 1/5), ×8, 28 cm⁻¹, 2.7 km/s, 4.2 ps, 2.0%. The modes nearest Γ also stand for the longer waves that the mesh misses, so their shares, and those of the lowest frequencies, depend on the mesh. The four-phonon rates are sampled at random, so the lifetime and share of a mode that is scattered mostly that way can be far off.", "It would be 50% higher without four-phonon scattering, the same with one isotope of each element, and the same by relaxation times. Tunnelling between modes gives 47% of it, or 0.41 W/(m K), which is left out of the shares of the heat above. Our own correction for the longest sound waves, which phono3py's mesh samples poorly, gives 7% of the conductivity. In grains of 100 nm, whose walls scatter every phonon, it is 0.83 W/(m K), or 94% as much. That includes 0.41 W/(m K) of tunnelling, which was calculated again with the walls' scattering added to the modes' widths. Of the heat in those grains, tunnelling aside, half is carried below 47 cm⁻¹ and nine tenths below 151, and the lowest three branches carry 65%. With tunnelling, the conductivity within such a grain is 0.88 W/(m K) along a, 0.88 along b and 0.74 along c. Tunnelling isn't calculated again for the mean values without four-phonon scattering and with one isotope of each element, but is held at 0.41 W/(m K).", "By the fitted force constants, the lowest optical mode at Γ is 55 cm⁻¹, moving the atoms mostly perpendicular to c, with 44% of its kinetic energy on Ba, 41% on O and 15% on Se; and the lowest mode of the waves that double the cell, at the zone-boundary point q = (0, 0, 1), is 46 cm⁻¹, moving the atoms mostly perpendicular to c, with 55% of its kinetic energy on Ba, 30% on O and 15% on Se. A mode can be low because its atoms are heavy, so these shares needn't show which atom is held most loosely.", "At 600 K its phonons are strongly damped. Heat then also shifts their frequencies, which is left out, and can change the value by a third or more. The widths and the four-phonon share may be too high, and the conductivity too low, since the crystal has stiff bonds, with phonons up to 926 cm⁻¹, and where such bonds swing, as in a molecular ion, this method can overstate four-phonon scattering.", "A separate calculation of its harmonic spectrum, by frozen waves, found no imaginary mode at its own wavevectors.", "The remaining notes are on the crystal's structure and ground state.", "The crystal lies 23 meV per atom above another structure of this formula, a measured one (COD 8102886) in space group Pnma."]}, "run_times": {"this_property": ["Drawing of randomly displaced supercells: 2 s on 4 vCPUs (AMD EPYC).", "r²SCAN single point, 74 runs: from 11 s (36 atoms, 4 k-points) to 45 s (60 atoms, 4 k-points) on 4 vCPUs (Intel Xeon), summing to 34 min.", "r²SCAN single point, 48 runs: from 5 s to 18 s (both of those: 60 atoms, 6 k-points) on 16 vCPUs, summing to 8.8 min.", "r²SCAN DFPT permittivity and Born charges with their ground state (12 atoms, 75 k-points, further k-points of its own for the field's response): 4 s on 16 vCPUs (AMD EPYC).", "phono3py and FourPhonon, phonon Boltzmann transport with three-phonon scattering and randomly sampled four-phonon processes, after a fit of force constants to given forces (12 atoms, 810 three-phonon q-points): 4.2 min on 16 vCPUs (AMD EPYC).", "Together these used 5.7 vCPU-hours."]}}